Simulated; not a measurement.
{"formula": "Li2Mn5O10", "space_group": "P-1", "property": "band gap", "method": {"name": "HSE06, without phonons or spin–orbit coupling", "program": "dft", "known_error": "In our tests on 44 magnetic insulators of 3d metals, HSE06 missed the measured gap, mostly an edge of absorption, by 0.7 eV on average, and was usually too wide."}, "notes": ["Whether the gap is direct is judged in the zone of the magnetic cell, which is twice as large as the crystal's primitive cell and folds its bands.", "The remaining notes are on the crystal's structure and ground state.", "r²SCAN+U can choose the wrong magnetic order, or give one to a crystal that really has none."], "caution": "The crystal's structure or ground state is in some doubt; see the notes after the results.", "structure": {"cell": {"a": 4.933, "b": 5.333, "c": 7.524, "alpha": 110.22, "beta": 100.44, "gamma": 101.8}, "sites": [["Li", "2i", 0.4553, 0.7347, 0.5925], ["Mn", "1a", 0, 0, 0], ["Mn", "2i", 0.1007, 0.2062, 0.6839], ["Mn", "2i", 0.3063, 0.6055, 0.1099], ["O", "2i", 0.0498, 0.5686, 0.8583], ["O", "2i", 0.1157, 0.8484, 0.5556], ["O", "2i", 0.2275, 0.9384, 0.2316], ["O", "2i", 0.3399, 0.2459, 0.9406], ["O", "2i", 0.457, 0.3931, 0.6677]], "relaxed_in": "r²SCAN+U (U = 1.7 eV on Mn)", "starting_structure": "a calculated one from the Alexandria database"}, "values": {"band_gap_eV": 1.97, "gap_type": "indirect", "least_direct_gap_eV": 2.06, "sizes_of_the_largest_moments_within_atomic_spheres_μB": {"Mn": 4.09}}, "ground_state": {"method": "r²SCAN+U", "program": "dft", "energy_above_hull_meV_per_atom": 50, "band_gap_eV": 1.13, "magnetic_order": "antiferromagnetic"}, "notes_on_the_results": {"notes": ["The remaining notes are on the crystal's structure and ground state.", "Learned potentials relaxed some other structures of this formula and put them higher, and DFT didn't calculate them, so one may still be lower."]}, "run_times": {"this_property": ["HSE06 single point with band energies (34 atoms, 24 k-points, bands at 8 k-points, spin-polarised): 67 s on 16 vCPUs (Intel Xeon 6975P-C)."]}}